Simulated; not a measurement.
{"formula": "BaSrLaBiO6", "space_group": "P-1", "property": "Seebeck coefficient against doping and temperature", "of": {"carriers": "electrons"}, "method": {"name": "Boltzmann equation at a constant relaxation time, on r²SCAN's bands with spin–orbit coupling", "program": "The DFT code and BoltzTraP2 26.3.1", "known_error": "In our only tests with gaps over 1 eV in r²SCAN, on three oxides and TiCoSb, whose gaps reach 2.2 eV, it fell short of all 14 measured coefficients, typically by a third. Our checks add no k-points between the lines that a note describes, so a value can occasionally be off by several times what they show, above all where many bands cross near an edge, as in a supercell."}, "notes": ["Each mass is that of one parabolic band with as many electrons and the same conductivity or Seebeck coefficient.", "The values without an axis are for grains of all orientations side by side. In so low a symmetry the axes are the conductivity's principal ones, which are found anew at each doping and temperature.", "While one sign of carrier conducts, the coefficient depends on how the relaxation time changes with energy, and not on its length. The second set of values has scattering in proportion to the density of states, which in doped crystals missed measurements by more, nearly always falling short, and sometimes had the wrong sign.", "Doping only moves the Fermi level in the static crystal's bands, which is crude at 10²¹ per cm³. Phonon drag and polarons are left out, and whether the crystal can be so doped or so heated isn't calculated.", "The remaining notes are on the crystal's structure and ground state.", "The gap in r²SCAN is typically 20 to 30% too narrow, by our tests."], "caution": "The crystal's structure or ground state is in some doubt; see the notes after the results.", "structure": {"cell": {"a": 6.12, "b": 6.2, "c": 8.705, "alpha": 90.3, "beta": 90.54, "gamma": 89.92}, "sites": [["Ba", "2i", 0.0079, 0.5333, 0.75], ["Sr", "2i", 0.4875, 0.0401, 0.7519], ["La", "1a", 0, 0, 0], ["La", "1h", 0.5, 0.5, 0.5], ["Bi", "1b", 0, 0, 0.5], ["Bi", "1e", 0.5, 0.5, 0], ["O", "2i", 0.1003, 0.0134, 0.2669], ["O", "2i", 0.1987, 0.2705, 0.547], ["O", "2i", 0.2244, 0.303, 0.9627], ["O", "2i", 0.2728, 0.8033, 0.5547], ["O", "2i", 0.3138, 0.7807, 0.947], ["O", "2i", 0.4237, 0.5462, 0.234]], "relaxed_in": "r²SCAN", "starting_structure": "a calculated one from the Materials Project"}, "values": {"net_doping_per_cm3": [1e+18, 1e+19, 1e+20, 1e+21], "seebeck_coefficient_microvolt_per_K": {"300 K": [-465, -275, -126, -41], "600 K": [-590, -394, -212, -80], "900 K": [-658, -460, -270, -110]}, "seebeck_coefficient_with_scattering_by_density_of_states_microvolt_per_K": {"300 K": [-379, -191, -60, -6], "600 K": [-492, -298, -126, -21], "900 K": [-562, -365, -180, -41]}, "seebeck_coefficient_by_axis_microvolt_per_K": {"best conducting": {"300 K": [-461, -271, -123, -41], "600 K": [-586, -390, -209, -79], "900 K": [-654, -457, -266, -108]}, "second": {"300 K": [-465, -275, -127, -43], "600 K": [-592, -396, -215, -82], "900 K": [-662, -464, -273, -112]}, "third": {"300 K": [-469, -280, -128, -40], "600 K": [-592, -396, -213, -78], "900 K": [-658, -461, -270, -109]}}, "conductivity_over_relaxation_time_1e18_per_ohm_m_s": {"300 K": [0.046, 0.45, 4.3, 33], "600 K": [0.041, 0.41, 3.9, 30], "900 K": [0.036, 0.36, 3.5, 28]}, "conductivity_over_relaxation_time_by_axis_1e18_per_ohm_m_s": {"best conducting": {"300 K": [0.052, 0.51, 4.7, 34], "600 K": [0.045, 0.44, 4.2, 32], "900 K": [0.038, 0.38, 3.7, 29]}, "second": {"300 K": [0.045, 0.45, 4.2, 33], "600 K": [0.041, 0.41, 3.9, 31], "900 K": [0.036, 0.36, 3.5, 28]}, "third": {"300 K": [0.041, 0.41, 4.0, 30], "600 K": [0.038, 0.38, 3.7, 28], "900 K": [0.033, 0.33, 3.2, 26]}}, "fermi_level_above_the_conduction_band_bottom_eV": {"300 K": [-0.07, 0.0, 0.09, 0.29], "600 K": [-0.21, -0.08, 0.05, 0.28], "900 K": [-0.38, -0.2, -0.01, 0.25]}, "conductivity_mass_in_electron_masses": {"300 K": [0.61, 0.62, 0.66, 0.87], "600 K": [0.69, 0.69, 0.72, 0.93], "900 K": [0.78, 0.79, 0.81, 1.0]}, "seebeck_mass_in_electron_masses": {"300 K": [0.8, 0.83, 1.0, 1.4], "600 K": [1.1, 1.1, 1.2, 1.4], "900 K": [1.2, 1.2, 1.2, 1.3]}, "highest_power_factor_over_relaxation_time_1e10_W_per_m_K2_s": {"300 K": 7.4, "600 K": 22, "900 K": 36}, "doping_at_that_power_factor_per_cm3": {"300 K": 3e+20, "600 K": 4e+20, "900 K": 5e+20}, "seebeck_coefficient_at_that_power_factor_microvolt_per_K": {"300 K": -86, "600 K": -125, "900 K": -150}, "with_a_coefficient_of_at_least_100_microvolt_per_K": {"highest_power_factor_over_relaxation_time_1e10_W_per_m_K2_s": {"300 K": 7.2}, "doping_at_that_power_factor_per_cm3": {"300 K": 2e+20}, "seebeck_coefficient_at_that_power_factor_microvolt_per_K": {"300 K": -101}}, "gap_of_these_bands_eV": 2.58}, "ground_state": {"method": "r²SCAN", "program": "dft", "energy_above_hull_meV_per_atom": 11, "magnetic_order": "none"}, "notes_on_the_results": {"notes": ["The bands have a gap of 2.58 eV, against a gap of 2.59 eV without spin–orbit coupling. r²SCAN puts empty f bands too low and filled ones too high, so these results would be unreliable if the narrow f bands of La lay near a band edge, which this calculation doesn't tell.", "Within 0.3 eV of their bottom, the conduction bands have minima at Γ (one valley), at the zone-boundary point k = (0.5, 0.5, 0) (one valley, 0.05 eV higher) and at the zone-boundary point k = (0.5, 0.5, 0) (one valley, 0.12 eV higher). Here k is in the reciprocal axes of the conventional cell. Valleys with a barrier of under 15 meV between them count as one. Where two bands cross, the interpolation can make the crossing look like a valley.", "The sums count the calculated bands' states within 1.2 eV of the band edges, with BoltzTraP2's limit on the Fermi function's argument (fd._FD_XMAX) set to 60. For the second set, our script finds the mean squared velocity at each energy in bins of 0.005 meV, on up to eight randomly shifted k-meshes.", "BoltzTraP2 interpolated the bands from 1,084 k-points that symmetry leaves distinct, and misses further points near the edges by about 1 meV. The crystal's lattice planes lie up to 8.7 Å apart, so each k-point near a band edge was put on a line of 12 across the zone, at right angles to those planes. As a check, the sums were repeated with lines of half as many, and with a Fourier series that is smoother from one line to the next, each time with other random shifts. That changes the given tables of Seebeck coefficients and conductivities by 2% or less, with a coefficient's size taken as at least 86 μV/K and at most 500.", "The highest power factor is sought among the dopings of 10¹⁷ to 10²¹ per cm³ that give the coefficient the carriers' own sign, and leave the Fermi level within 0.5 eV of the gap. At 300 K its coefficient is under 100 μV/K in size, so the carriers' own conduction of heat would leave a poor thermoelectric.", "The remaining notes are on the crystal's structure and ground state.", "Learned potentials relaxed some other structures of this formula and put them higher, and DFT didn't calculate them, so one may still be lower."]}, "run_times": {"this_property": ["r²SCAN+SOC single point with band energies, 3 runs (20 atoms, 36 k-points): from 69 s (bands at 78 k-points) to 4.7 min (bands at 225 k-points) on 16 vCPUs (Intel Xeon), summing to 7.3 min.", "r²SCAN+SOC single point with band energies, 4 runs (20 atoms, 36 k-points): from 2.5 min (bands at 193 k-points) to 4.2 min (bands at 192 k-points) on 16 vCPUs (Intel Xeon), summing to 13 min.", "BoltzTraP2, band interpolation and Boltzmann transport, 3 runs (20 atoms, 22 bands): from 20 s (694 irreducible k-points) to 30 s (1,084 irreducible k-points) on 4 vCPUs (AMD EPYC), summing to 71 s.", "BoltzTraP2, band interpolation and search for valleys (20 atoms, 22 bands, 319 irreducible k-points): 4 s on 4 vCPUs (Intel Xeon).", "Together these used 5.5 vCPU-hours."]}}